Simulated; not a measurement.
{"formula": "AgWSbO6", "space_group": "P-31c", "property": "band gap", "method": {"name": "HSE06, without phonons or spin–orbit coupling, but for the values that name the coupling", "program": "dft", "known_error": "In our tests on nine compounds of Cu with an early transition metal, HSE06 was usually too wide, by 0.3 eV on average, and in two such oxides of Ag it was within 0.25."}, "notes": ["The change that spin–orbit coupling makes to the gap is from HSE06 made self-consistent with it."], "values": {"band_gap_eV": 1.87, "gap_type": "indirect", "valence_top_at": "M", "conduction_bottom_at": "Γ", "least_direct_gap_eV": 2.11, "least_direct_gap_at": "Γ", "band_gap_with_spin_orbit_eV": 1.83, "least_direct_gap_with_spin_orbit_eV": 2.06}, "structure": {"cell": {"a": 5.274, "c": 10.08}, "sites": [["Ag", "2b", 0, 0, 0], ["W", "2c", "1/3", "2/3", 0.25], ["Sb", "2d", "2/3", "1/3", 0.25], ["O", "12i", 0.0087, 0.3894, 0.1432]], "relaxed_in": "r²SCAN", "starting_structure": "a calculated one from the Alexandria database"}, "ground_state": {"method": "r²SCAN", "program": "dft", "energy_above_hull_meV_per_atom": 109, "band_gap_eV": 0.82, "band_gap_with_spin_orbit_eV": 0.78, "magnetic_order": "none"}, "run_times": {"this_property": ["HSE06 single point with band energies (18 atoms, 75 k-points, bands at 3 k-points): 36 s on 16 vCPUs (AMD EPYC).", "HSE06 single point (18 atoms, 32 k-points): 13 s on 16 vCPUs (AMD EPYC).", "HSE06+SOC single point (18 atoms, 32 k-points): 2.0 min on 16 vCPUs (Intel Xeon).", "Together these used 46 vCPU-minutes."]}}